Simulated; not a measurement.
{"formula": "CrFe5", "space_group": "Cmmm", "property": "optical response and colour of a metal", "method": {"name": "r²SCAN", "program": "dft", "known_error": "In our tests on 21 metals, its reflectance near 633 nm missed the measured one by 4 percentage points in the median, but by 19 to 28 in copper, TiN and AuAl₂, and in an earlier test by 38 in VN."}, "notes": ["The spectrum is that of independent particles, without local fields or spin–orbit coupling. The free electrons' damping isn't calculated, but taken as 0.1 eV. The transitions between bands are smeared by 0.1 eV, and their lifetimes, which would smooth peaks and dips, are left out.", "A reflectance is a flat surface's at normal incidence, and the colour is that of its mirror reflection in daylight. They and ε are means over polarisations. The film is free-standing and has that mean ε, and the sunlight is AM1.5G. The sphere is far smaller than the wavelength, and a value for a range is a mean over photon energy.", "These are the figures of the magnetic order that is given, and can change much with that order. The plasma energy and colour can be far off if the moments are false.", "The lowest plasmon is taken as the first energy at which ε₁ rises through zero with an ε₂ under 2, or under 5 if that zero is sharp. The strongest peak of energy loss can lie far higher. Over 8 eV ε₁ often grazes zero, so the plasmon can be many eV wide, and another zero could have counted. Its energy hasn't been tested against measurement.", "The remaining notes are on the crystal's structure and ground state.", "r²SCAN puts the magnetic metals Cr, Fe and Co too low in energy beside many of their compounds, so one that has been made can seem unstable, most of all where that element is among its competing phases.", "r²SCAN can give a metal moments that are too large, or that the real one lacks, and can choose the wrong order."], "caution": "The crystal's structure or ground state is in some doubt; see the notes after the results.", "values": {"unscreened_plasma_energy_of_free_electrons_eV": 4.01, "least_unscreened_plasma_energy_over_polarisations_eV": 3.47, "polarisation_of_plasmon_and_onset": "along c", "lowest_plasmon_eV": 15.86, "interband_onset_eV": null, "reflectance_percent": {"450 nm": 59, "550 nm": 59, "633 nm": 60, "650 nm": 60}, "permittivity_at_633_nm": {"ε1": 0.63, "ε2": 30}, "interband_ε2": {"0.5 eV": 58, "0.75 eV": 57, "1 eV": 49, "1.25 eV": 39, "1.5 eV": 34, "2 eV": 29, "3 eV": 18, "5 eV": 6.6}, "colour_CIELAB": {"L*": 81, "a*": 0, "b*": 0, "C*": 1}, "sunlight_absorbed_by_an_opaque_piece_percent": 38, "daylight_through_a_10_nm_film_percent": 15, "width_of_hyperbolic_range_eV": 0.0, "absorption_of_a_small_sphere_in_water_um2_per_um3": {"400 to 700 nm": 11, "700 to 1350 nm": 3.9}, "mean_interband_ε2_from_800_to_2500_nm": 47}, "structure": {"cell": {"a": 2.904, "b": 12.08, "c": 4.025}, "sites": [["Cr", "2a", 0, 0, 0], ["Fe", "2c", 0.5, 0, 0.5], ["Fe", "4i", 0, 0.3323, 0], ["Fe", "4j", 0, 0.1668, 0.5]], "relaxed_in": "r²SCAN", "starting_structure": "a calculated one from the Alexandria database"}, "ground_state": {"method": "r²SCAN", "program": "dft", "energy_above_hull_meV_per_atom": 68, "magnetic_order": "ferrimagnetic"}, "notes_on_the_results": {"notes": ["The free electrons' plasma energy is 4.01 eV (4.0 along a, 3.5 along b and 4.5 along c). The plasmon is given for light polarised along c, where the crystal conducts best. That polarisation's ε₁ first rises through zero at 1.32 eV, but with an ε₂ of 34 that is too damped to count as a plasmon. The lowest zero that is sharp, or has little loss, is the plasmon at 15.86 eV. By axis, the lowest plasmons are: 7.32 eV (a zero at 0.64 eV is too damped) along a, none under 8 eV (a zero at 0.45 eV is too damped) along b and none under 8 eV (a zero at 1.32 eV is too damped) along c.", "Up to 8 eV, the mean ε₂ of the transitions between bands has a local peak of 5.3 at 7.7 eV. For light polarised along c, the ε₂ of the transitions between bands is already over 1 at 0.3 eV, the lowest energy that is looked at, so no onset is given. A clear window, in which it stays under 1 just above the plasmon, is looked for only where the plasmon lies under 5 eV.", "At 633 nm, by axis, ε is −2.0 + 28i along a, 1.8 + 31i along b and 2.0 + 30i along c.", "The absorption of a small sphere of it in water has no strong, clear peak between 0.5 and 5 eV, but rises to 73 μm² per μm³ by 5 eV. The sphere's plasmon needs ε₁ near −3.5 and a small ε₂.", "From 0.46 eV to 1.39 eV, ε₁ is negative for one polarisation and positive for another, and that is the widest of several such stretches. But to count as hyperbolic it has to be larger in size than ε₂ in both, and no such range is 0.05 eV wide. Within that stretch it comes nearest at 0.61 eV, where ε is −2.8 + 62i along a, 23 + 60i along b and −25 + 67i along c.", "The remaining notes are on the crystal's structure and ground state.", "The crystal's relaxation moved far from the starting structure.", "The crystal's relaxation began in space group Amm2 with 6 atoms in the primitive cell, and ended within 0.03 Å of the higher symmetry of space group Cmmm."]}, "run_times": {"this_property": ["r²SCAN single point with independent-particle optics (6 atoms, 1,296 k-points, 107 bands, k·p interpolation between the k-points, spin-polarised): 3.9 min on 4 vCPUs (Intel Xeon)."]}}